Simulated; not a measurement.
{"formula": "ZrPd4Au4", "space_group": "I4/mmm", "property": "band gap", "method": {"name": "HSE06, without phonons or spin–orbit coupling", "program": "dft", "known_error": "In our tests HSE06 closed several narrow gaps, of up to 0.3 eV, and an optical one of 0.75 eV. A zero can also be false where the real crystal has a lower symmetry."}, "structure": {"cell": {"a": 8.464, "c": 4.168}, "sites": [["Zr", "2a", 0, 0, 0], ["Pd", "8i", 0.3291, 0, 0], ["Au", "8h", 0.3326, 0.3326, 0]], "relaxed_in": "r²SCAN", "starting_structure": "a calculated one, made by putting other elements into a structure from the Materials Project or the Crystallography Open Database and relaxing it with the learned potential PET-OMat"}, "values": {"band_gap_eV": 0.0, "band_gap_with_spin_orbit_eV": null}, "ground_state": {"method": "r²SCAN", "program": "dft", "energy_above_hull_meV_per_atom": 20, "band_gap_eV": 0.0, "band_gap_with_spin_orbit_eV": 0.0, "magnetic_order": "none"}, "notes_on_the_results": {"notes": ["HSE06 with spin–orbit coupling wasn't run, since so plain a metal would have no gap with it either."]}, "run_times": {"this_property": ["HSE06 single point with band energies (9 atoms, 192 k-points, bands at 8 k-points): 57 s on 16 vCPUs (AMD EPYC)."]}}